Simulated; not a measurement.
{"formula": "EuRh2P2", "space_group": "I4/mmm", "property": "vacancy", "of": {"defect": "P vacancy", "charge": 0}, "method": {"name": "r²SCAN supercell, relaxed in a fixed cell", "program": "dft", "known_error": "In 25 pure metals the vacancy's energy was 0.3 eV from the measured one on average and up to 1.1 eV off; no alloy or metallic compound was checked, and of magnetic compounds only two oxides, whose O vacancies were 0.3 and 0.9 eV too high."}, "notes": ["It is in an antiferromagnetic supercell of 80 atoms that repeats every 11.4 Å.", "Without a U, a semilocal functional misjudges the 4f shell of Eu. So a vacancy that changes the number of 4f electrons may be 1 eV or more off, and in an oxide one that adds to them is probably too cheap.", "In the compound the chemical potential of P is at most its element's, and wherever it is lower, the vacancy costs less by as much.", "The remaining notes are on the crystal's structure and ground state.", "A real form can lie above another if it is made at high pressure or temperature. DFT can also misrank two forms, as r²SCAN puts rutile above anatase, and hcp Co above bcc.", "r²SCAN can make the volume of a compound of divalent Eu 5% too small.", "r²SCAN puts europium's filled 4f states too high, which often closes a gap.", "r²SCAN can choose the wrong magnetic order in a metal."], "values": {"formation_energy_with_its_atom_put_in_its_element_eV": 2.08, "the_same_with_no_atom_moved_eV": 2.5, "element_as": "black P (space group Cmce; measured enthalpies usually start from red P or else from white P, which lies higher)", "change_of_net_moment_muB": 0.4}, "structure": {"cell": {"a": 4.014, "c": 9.911}, "sites": [["Eu", "2a", 0, 0, 0], ["Rh", "4d", 0, 0.5, 0.25], ["P", "4e", 0, 0, 0.3846]], "relaxed_in": "r²SCAN", "starting_structure": "a calculated one from the Materials Project"}, "ground_state": {"method": "r²SCAN", "program": "dft", "energy_above_hull_meV_per_atom": 70, "magnetic_order": "antiferromagnetic"}, "notes_on_the_results": {"notes": ["Relaxing moves the nearest atoms: 1 P by 0.12 Å outwards; 4 Rh by 0.10 Å outwards.", "A learned potential (PET-OMat) gave DFT its first guess, and found no other low minimum by pushing the atoms around this vacancy.", "The remaining notes are on the crystal's structure and ground state.", "The crystal lies 70 meV per atom above another structure of this formula, one built by analogy with a form of EuIr₂P₂, in space group P3_221."]}, "run_times": {"this_property": ["The learned potential PET-OMat, relaxations of a supercell with a vacancy (79 atoms, 1 defect position): 30 s on 16 vCPUs (Intel Xeon).", "r²SCAN relaxation in a fixed cell, 2 runs (16 k-points, spin-polarised, 4 steps): 2.4 min (80 atoms) and 3.5 min (79 atoms) on 16 vCPUs (Intel Xeon).", "r²SCAN single point, 3 runs (spin-polarised): from 30 s (10 atoms, 1,000 k-points) to 6.4 min (79 atoms, 5×5×5 k-mesh) on 16 vCPUs (Intel Xeon), summing to 8.5 min.", "r²SCAN single point (10 atoms, 128 k-points, spin-polarised): 13 s on 4 vCPUs (Intel Xeon).", "Together these used 4.0 vCPU-hours.", "Its runs, timed or not, include those on the perfect crystal, but not any shared ones behind its element's energy."]}}